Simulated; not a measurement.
{"material": "amorphous Fe₇₃Co₁₅B₁₂", "nominal_atomic_percent": {"B": 12.0, "Co": 15.0, "Fe": 73.0}, "how_its_cells_were_made": "The learned potential PET-OMat-S 1.0 cooled 4 melts of about 100 atoms (starting temperature 2600 to 2800 K) at 72 to 76 K/ps, with its pressure corrected to DFT's, to 45% of their starting temperature, and then to 300 K in a few ps. VASP, in r²SCAN at one k-point, with collinear spin from a ferromagnetic start, then relaxed each glass's atoms and volume at 0 K. So fast a quench leaves more disorder than a real glass has, and the composition may really crystallise or unmix.", "cell": "Number 1 of 4. One cell's values scatter about the glass's.", "atoms_in_the_cell": {"B": 12, "Co": 14, "Fe": 71}, "structure": {"method": "A learned potential's quench, relaxed in r²SCAN by VASP.", "cubic_cell_side_angstrom": 10.216, "positions_angstrom": {"B": [[4.62, 6.33, 1.41], [5.59, 9.55, 9.19], [1.45, 4.96, 4.1], [9.54, 3.38, 8.79], [2.86, 4.24, 8.96], [8.46, 9.96, 0.29], [0.03, 2.02, 4.89], [9.88, 6.42, 9.33], [6.86, 5.01, 9.68], [4.5, 1.36, 6.97], [5.27, 0.34, 2.18], [8.85, 6.88, 0.54]], "Co": [[0.82, 6.81, 0.91], [5.82, 1.7, 5.39], [9.54, 2.68, 6.76], [8.28, 1.92, 4.35], [7.36, 7.72, 6.44], [1.56, 9.15, 7.68], [3.09, 7.66, 1.68], [0.35, 2.41, 2.84], [1.83, 1.05, 4.35], [5.89, 5.79, 5.51], [3.53, 9.62, 3.17], [3.56, 2.45, 8.37], [8.63, 3.76, 2.08], [5.72, 9.99, 4.1]], "Fe": [[8.99, 6.14, 2.6], [4.99, 3.82, 4.27], [3.68, 10.1, 5.58], [0.1, 0.31, 0.95], [10.1, 0.42, 8.57], [4.14, 5.72, 7.74], [4.17, 1.64, 3.52], [4.5, 1.95, 0.88], [3.09, 7.58, 4.21], [9.59, 5.13, 7.46], [7.66, 9.57, 8.38], [3.29, 7.71, 6.67], [5.09, 6.22, 3.36], [0.7, 4.65, 1.95], [9.58, 8.14, 7.07], [7.51, 9.78, 2.65], [7.71, 9.77, 5.32], [7.11, 4.72, 3.51], [9.85, 0.3, 6.09], [5.78, 9.91, 6.83], [4.97, 4.05, 9.41], [8.38, 1.71, 9.54], [2.16, 1.1, 1.89], [5.33, 3.47, 6.93], [2.05, 4.97, 7.24], [7.61, 1.46, 6.97], [3.41, 2.6, 5.71], [9.35, 8.44, 1.82], [8.82, 4.81, 0.01], [7.19, 7.46, 3.72], [0.93, 6.8, 3.39], [1.39, 9.02, 5.2], [5.45, 6.43, 9.79], [7.52, 3.55, 8.36], [0.89, 4.8, 9.55], [2.58, 3.39, 0.7], [5.39, 8.36, 2.08], [2.55, 3.3, 3.34], [5.26, 8.01, 5.18], [5.59, 7.86, 7.91], [6.57, 5.48, 7.61], [1.85, 1.14, 6.84], [1.68, 9.0, 0.03], [1.44, 6.95, 8.44], [8.54, 6.07, 5.36], [7.11, 8.31, 0.22], [8.48, 1.51, 1.77], [5.81, 1.52, 8.78], [3.78, 10.06, 8.2], [1.25, 2.92, 8.25], [4.04, 9.84, 0.53], [7.48, 3.82, 5.78], [2.91, 5.48, 2.56], [0.92, 6.51, 5.81], [4.89, 4.2, 1.77], [6.4, 2.11, 2.81], [9.42, 8.22, 4.44], [9.68, 8.46, 9.55], [6.81, 3.12, 0.56], [3.6, 7.91, 9.22], [1.28, 3.51, 5.58], [3.06, 5.78, 0.07], [9.6, 4.2, 4.34], [2.15, 1.06, 9.61], [1.37, 9.03, 2.61], [6.93, 6.09, 1.37], [3.31, 5.33, 5.18], [0.24, 2.62, 0.36], [9.85, 0.24, 3.6], [7.93, 6.82, 8.81], [6.49, 0.44, 0.55]]}}, "density": {"method": "The volume that VASP's r²SCAN gave after the learned potential's quench.", "known_error": "Against 31 measured amorphous metals it was 3% high on average, and its root-mean-square error in a change was 9%.", "g_per_cm3": 7.66}}